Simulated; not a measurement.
{"subject": "A step of wet etching: the Si–Ge bond of SiH₂(OH)–Ge(GeH₃)₃, attacked in water by HF, with 3 further water molecules", "context": "The cluster is a free molecule that stands for one site of SiGe, with no lattice to hold it. The etchant is met in dilute HF. Clusters and etchants are crossed systematically, so this needn't be a workable etch, and one step's rate isn't a film's etch rate.", "cluster_smiles": "O[SiH2:1][Ge:2]([GeH3])([GeH3])[GeH3]", "etchant_smiles": "[FH:3]", "numbered_atoms": "1 is the centre, 2 leaves it, and 3 or an atom like it attacks. Protons on N, O, S and halogens are free to move, so the names are of the starting forms.", "total_charge": 0, "method": {"search": "A learned potential (OrbMol-v2), with a correction for the solvent that we fitted to DFT, searched at random for the complexes, intermediates and saddles, with protons passing directly or by way of the other molecules. It kept only paths on which the named etchant breaks the named bond, though a water may bind the centre too, and which leave the cluster's other bonds whole. So an attack by another of the molecules, on another bond or on a capping group may be faster. Most of that search ran on a quicker network that we taught to copy the potential, which then refined the lowest. All structures are closed shells, so no path by way of radicals, or of the solid's own electrons and holes, was searched.", "structures_and_vibrations": "B3LYP-D4 in PySCF, in a C-PCM continuum of water with SMD's radii (but at least 2 Å for metals), then converged the lowest candidates, followed each saddle downhill to both its ends by relaxations in short steps, and gave the vibrations, by differences of its forces. Its basis is def2-SVP on H to F, and def2-TZVP on heavier atoms without the main groups' f functions, with diffuse functions on N, chalcogens and halogens. Every structure, vibration and energy here is from DFT or beyond. ", "energies": "Final energies are single points by PySCF, in the def2-TZVPD basis with density fitting, in SMD's continuum of water at 25 °C, with SMD18's radii for Br and I and at least 2 Å for each metal. Elements past Kr have def2's scalar-relativistic core potentials, and there is no other relativity, no spin–orbit coupling and no counterpoise correction. The second continuum is C-PCM, with 1.2 times the van der Waals radii (1.32 Å for H, and at least 2.4 Å for metals) and no surface tensions. The values in a vacuum are on the same structures. There most ions with two or more negative charges don't bind their last electrons, which only the basis holds in. CCSD(T) is a composite estimate of its basis limit in a vacuum, with ωB97M-V's solvation energy added: Hartree–Fock in quadruple zeta, MP2's correlation extrapolated from triple and quadruple zeta (both by PySCF), and Psi4's DLPNO-CCSD(T) less its local MP2 in triple zeta, with its normal cut-offs, but for a tight one on pairs and looser ones on triples. The bases are jun-cc-pV(n+d)Z for H, B to F and Al to Cl, cc-pwCVnZ for the d block, and aug-cc-pwCVnZ less its highest diffuse shell for the heavier p block, with core potentials from Cu on. The d block's outer cores and the heavier p block's d shells are correlated, and other cores are frozen. On 14 small reactions of ours, the local approximation was 0.014 eV (0.6% of their mean size) from canonical CCSD(T) on average, and at most 0.04 eV (3%), and bound every complex a little too weakly.", "charges_and_bond_orders": "Charges, Wiberg's bond orders (both in intrinsic atomic orbitals) and frontier levels are ωB97M-V's in SMD. Atoms are numbered by their lines in that point's own structure, and angles are in degrees.", "free_energies": "A free energy adds to each method's energy the zero-point and thermal terms of a rigid rotor and harmonic oscillator, with Grimme's free-rotor entropy for soft modes, at 1 mol/L. Each state is the lowest arrangement that was found for it, with no symmetry number or entropy of conformers, so values are for one bond. Changes of conformer and of hydrogen bonds, the moves of protons away from an intermediate's centre or within the reactants' and products' complexes, and a metal's uptake of water are all taken to be fast.", "barriers_and_rates": "The barrier is the largest rise in free energy along the path, from the separate reactants, their complex, or any intermediate that is reached before that rise's top. B3LYP-D4, with estimated thermal terms, judges which minima off the path are so reached. But where such a minimum seemed deep enough to raise the barrier, and its way in lay within about 30 kJ/mol of that top, ωB97M-V at 25 °C settles it for all methods. Every method's barrier is along the path that is lowest by ωB97M-V, which needn't be its own lowest. Rates are Eyring's, with no tunnelling or recrossing. The continuum is that of pure water at 25 °C at every temperature, which is a rough stand-in for a hot or concentrated bath, and its own entropy is counted in the energy. Bringing molecules together costs a gas's entropy here, so a barrier from the separate reactants probably grows too fast with temperature, by roughly 15 kJ/mol in 100 K, and these rates give no reliable activation energy."}, "known_errors": "These calculations missed their check against measurements, in every method. On 31 measured rates of molecules in water, ωB97M-V's barriers are 13 kJ/mol (17%) off on average, which is over a hundredfold in rate. It orders 49 of 53 clearly different pairs of molecules' rates rightly, but its differences are about as far off as the measured ones are large. Against 19 etch rates of Si, Ge and their compounds, each taken as one site's barrier, it's 27 kJ/mol (30%) off, and orders only 16 of 21 clear pairs rightly, so it doesn't predict selectivities. Its 22 activation energies are 30 kJ/mol (51%) too low on average. No molecule tested an oxidation, fluoride's attack on Si, or any bond of Si or Ge but Si–O, and nothing tested HfO₂, ZrO₂, a low-k film or any III–V compound but AlN. For bonds of Ge, ωB97M-V rightly makes SiGe slower than Si in TMAH, but with a barrier 40 kJ/mol (46%) too high. That of Ge in H₂O₂ is 57 (83%) too high, which wrongly makes it slower than Si there, though it really etches far faster. In our own tests, three new searches in place of the one, with an earlier and less thorough way of following them up, moved 102 barriers by 4 kJ/mol (6%) on average, 13 of them by over 10, and by at most 26. Converging and vibrating the structures again in a triple-zeta basis on every atom moved 21 smaller cases' barriers by 1.2 kJ/mol (1.4%) on average, and by at most 4. The forces leave out the grid's response. Adding it, on a finer grid, moved 34 structures' free energies by 0.3 kJ/mol on average (0.4% of a typical barrier), and by at most 3.", "separate_reactants": {"about": "The zero of every level is the cluster alone at 1 mol/L, and the etchant together with its waters at 1 mol/L, each in the continuum.", "cluster": {"centre": "Si2", "centre's_charge": 0.93, "centre's_neighbours": [{"atoms": "Si2–Ge3", "group": "Ge(Ge)(Ge)(Ge), which leaves", "length_ang": 2.387, "bond_order": 0.94, "charge": -0.2}, {"atoms": "Si2–O1", "group": "OH", "length_ang": 1.671, "bond_order": 0.75, "charge": -0.91, "hydrogen_bonds_accepted": 0, "angle_from_the_leaving_atom": 111}, {"atoms": "Si2–H8", "group": "H", "length_ang": 1.483, "bond_order": 0.93, "charge": -0.15, "angle_from_the_leaving_atom": 112}, {"atoms": "Si2–H9", "group": "H", "length_ang": 1.49, "bond_order": 0.9, "charge": -0.18, "angle_from_the_leaving_atom": 110}], "highest_filled_eV": -9.158, "lowest_empty_eV": 0.782, "imaginary_modes_counted_as_real_per_cm": ["22i"]}, "etchant_with_its_waters": {"molecules": "HF + 3 H₂O", "highest_filled_eV": -11.694}}, "mechanism": "associative: the centre takes a new group, and the bond breaks afterwards", "lowest_path_found": [{"point": "the reactants' complex", "molecules": "Ge₄SiH₁₂O + HF + 3 H₂O", "free_energy_at_25_C_kJ_per_mol": {"ωB97M-V": 23.0, "PBE0-D3(BJ)": 17.4, "r²SCAN-D4": 19.0, "LC-ωPBE-D3(BJ)": 21.6, "ωB97M-V in C-PCM": 31.5}, "energy_without_thermal_terms_by_ωB97M-V_kJ_per_mol": -38.9, "centre": "Si2", "centre's_charge": 0.92, "centre's_neighbours": [{"atoms": "Si2–Ge3", "group": "Ge(Ge)(Ge)(Ge), which leaves", "length_ang": 2.388, "bond_order": 0.94, "charge": -0.2}, {"atoms": "Si2–O1", "group": "OH", "length_ang": 1.665, "bond_order": 0.75, "charge": -0.9, "hydrogen_bonds_accepted": 1, "angle_from_the_leaving_atom": 113}, {"atoms": "Si2–H12", "group": "H", "length_ang": 1.485, "bond_order": 0.93, "charge": -0.15, "angle_from_the_leaving_atom": 110}, {"atoms": "Si2–H13", "group": "H", "length_ang": 1.489, "bond_order": 0.91, "charge": -0.17, "angle_from_the_leaving_atom": 110}]}, {"point": "saddle 1", "what": "Between the two ends of its descents, Si2–F7 forms, H23 moves from F7 to O8 and H25 moves from O8 to O10.", "unstable_mode_per_cm": "526i", "that_mode_mostly_changes": ["O10–H25", "O8–H25"], "free_energy_at_25_C_kJ_per_mol": {"ωB97M-V": 54.6, "PBE0-D3(BJ)": 55.5, "r²SCAN-D4": 49.2, "LC-ωPBE-D3(BJ)": 54.6, "ωB97M-V in C-PCM": 69.8}, "energy_without_thermal_terms_by_ωB97M-V_kJ_per_mol": -11.5, "centre": "Si2", "centre's_charge": 0.97, "centre's_neighbours": [{"atoms": "Si2–Ge3", "group": "Ge(Ge)(Ge)(Ge), which leaves", "length_ang": 2.419, "bond_order": 0.89, "charge": -0.19}, {"atoms": "Si2–O1", "group": "OH", "length_ang": 1.781, "bond_order": 0.55, "charge": -0.91, "hydrogen_bonds_accepted": 1, "angle_from_the_leaving_atom": 95}, {"atoms": "Si2–F7", "group": "F", "length_ang": 1.924, "bond_order": 0.32, "charge": -0.65, "hydrogen_bonds_accepted": 1, "angle_from_the_leaving_atom": 87}, {"atoms": "Si2–H12", "group": "H", "length_ang": 1.482, "bond_order": 0.9, "charge": -0.19, "angle_from_the_leaving_atom": 126}, {"atoms": "Si2–H13", "group": "H", "length_ang": 1.486, "bond_order": 0.9, "charge": -0.18, "angle_from_the_leaving_atom": 114}], "other_changing_bonds": [{"atoms": "F7–H23", "length_ang": 1.526, "bond_order": 0.15}, {"atoms": "O8–H25", "length_ang": 1.196, "bond_order": 0.43}, {"atoms": "O10–H25", "length_ang": 1.225, "bond_order": 0.41}]}, {"point": "intermediate 1", "what": "an adduct", "molecules": "Ge₄SiH₁₂OF⁻ + H₃O⁺ + 2 H₂O", "free_energy_at_25_C_kJ_per_mol": {"ωB97M-V": 53.5, "PBE0-D3(BJ)": 55.3, "r²SCAN-D4": 49.1, "LC-ωPBE-D3(BJ)": 54.4, "ωB97M-V in C-PCM": 68.6}, "energy_without_thermal_terms_by_ωB97M-V_kJ_per_mol": -16.4, "centre": "Si2", "centre's_charge": 0.98, "centre's_neighbours": [{"atoms": "Si2–Ge3", "group": "Ge(Ge)(Ge)(Ge), which leaves", "length_ang": 2.423, "bond_order": 0.88, "charge": -0.19}, {"atoms": "Si2–O1", "group": "OH", "length_ang": 1.804, "bond_order": 0.52, "charge": -0.9, "hydrogen_bonds_accepted": 1, "angle_from_the_leaving_atom": 94}, {"atoms": "Si2–F7", "group": "F", "length_ang": 1.856, "bond_order": 0.36, "charge": -0.66, "hydrogen_bonds_accepted": 1, "angle_from_the_leaving_atom": 88}, {"atoms": "Si2–H12", "group": "H", "length_ang": 1.485, "bond_order": 0.89, "charge": -0.2, "angle_from_the_leaving_atom": 127}, {"atoms": "Si2–H13", "group": "H", "length_ang": 1.487, "bond_order": 0.9, "charge": -0.19, "angle_from_the_leaving_atom": 114}]}, {"point": "saddle 2", "what": "Between the two ends of its descents, Si2–Ge3 breaks.", "unstable_mode_per_cm": "45i", "that_mode_mostly_changes": ["Si2–Ge3"], "free_energy_at_25_C_kJ_per_mol": {"ωB97M-V": 49.2, "PBE0-D3(BJ)": 51.3, "r²SCAN-D4": 48.2, "LC-ωPBE-D3(BJ)": 72.2, "ωB97M-V in C-PCM": 59.4}, "energy_without_thermal_terms_by_ωB97M-V_kJ_per_mol": -15.1, "note": "By ωB97M-V, with the thermal terms, it lies under a neighbouring minimum, and so is no barrier from that side.", "centre": "Si2", "centre's_charge": 1.36, "centre's_neighbours": [{"atoms": "Si2–Ge3", "group": "Ge(Ge)(Ge)(Ge), which leaves", "length_ang": 3.052, "bond_order": 0.28, "charge": -0.38}, {"atoms": "Si2–O1", "group": "OH", "length_ang": 1.675, "bond_order": 0.69, "charge": -0.86, "hydrogen_bonds_accepted": 1, "angle_from_the_leaving_atom": 84}, {"atoms": "Si2–F7", "group": "F", "length_ang": 1.657, "bond_order": 0.56, "charge": -0.62, "hydrogen_bonds_accepted": 0, "angle_from_the_leaving_atom": 173}, {"atoms": "Si2–H12", "group": "H", "length_ang": 1.469, "bond_order": 0.87, "charge": -0.19, "angle_from_the_leaving_atom": 72}, {"atoms": "Si2–H13", "group": "H", "length_ang": 1.468, "bond_order": 0.88, "charge": -0.19, "angle_from_the_leaving_atom": 82}]}, {"point": "intermediate 2", "what": "an intermediate with the bond broken and a new group on the centre", "molecules": "Ge₄H₉⁻ + SiH₃OF + H₃O⁺ + 2 H₂O", "free_energy_at_25_C_kJ_per_mol": {"ωB97M-V": 33.8, "PBE0-D3(BJ)": 35.9, "r²SCAN-D4": 28.9, "LC-ωPBE-D3(BJ)": 59.1, "ωB97M-V in C-PCM": 44.3}, "energy_without_thermal_terms_by_ωB97M-V_kJ_per_mol": -24.7, "centre": "Si2", "centre's_charge": 1.44, "centre's_neighbours": [{"atoms": "Si2–Ge3", "group": "Ge(Ge)(Ge)(Ge), which leaves", "length_ang": 4.237, "bond_order": 0, "charge": -0.45}, {"atoms": "Si2–O1", "group": "OH", "length_ang": 1.642, "bond_order": 0.77, "charge": -0.87, "hydrogen_bonds_accepted": 1, "angle_from_the_leaving_atom": 45}, {"atoms": "Si2–F7", "group": "F", "length_ang": 1.624, "bond_order": 0.61, "charge": -0.59, "hydrogen_bonds_accepted": 0, "angle_from_the_leaving_atom": 92}, {"atoms": "Si2–H12", "group": "H", "length_ang": 1.471, "bond_order": 0.9, "charge": -0.17, "angle_from_the_leaving_atom": 152}, {"atoms": "Si2–H13", "group": "H", "length_ang": 1.473, "bond_order": 0.89, "charge": -0.19, "angle_from_the_leaving_atom": 77}], "imaginary_modes_counted_as_real_per_cm": ["23i"]}, {"point": "saddle 3", "what": "Between the two ends of its descents, H28 moves from O10 to Ge3.", "unstable_mode_per_cm": "978i", "that_mode_mostly_changes": ["O10–H28", "Ge3–H28"], "free_energy_at_25_C_kJ_per_mol": {"ωB97M-V": 38.4, "PBE0-D3(BJ)": 40.3, "r²SCAN-D4": 27.1, "LC-ωPBE-D3(BJ)": 58.6, "ωB97M-V in C-PCM": 41.9}, "energy_without_thermal_terms_by_ωB97M-V_kJ_per_mol": -14.5, "centre": "Si2", "centre's_charge": 1.45, "centre's_neighbours": [{"atoms": "Si2–Ge3", "group": "Ge(Ge)(Ge)(Ge), which leaves", "length_ang": 4.648, "bond_order": 0, "charge": -0.32}, {"atoms": "Si2–O1", "group": "OH", "length_ang": 1.63, "bond_order": 0.8, "charge": -0.91, "hydrogen_bonds_accepted": 1, "angle_from_the_leaving_atom": 65}, {"atoms": "Si2–F7", "group": "F", "length_ang": 1.625, "bond_order": 0.61, "charge": -0.59, "hydrogen_bonds_accepted": 0, "angle_from_the_leaving_atom": 50}, {"atoms": "Si2–H12", "group": "H", "length_ang": 1.473, "bond_order": 0.89, "charge": -0.19, "angle_from_the_leaving_atom": 141}, {"atoms": "Si2–H13", "group": "H", "length_ang": 1.474, "bond_order": 0.88, "charge": -0.2, "angle_from_the_leaving_atom": 102}], "other_changing_bonds": [{"atoms": "Ge3–H28", "length_ang": 1.899, "bond_order": 0.48}, {"atoms": "O10–H28", "length_ang": 1.209, "bond_order": 0.42}]}, {"point": "the products' complex", "molecules": "Ge₄H₁₀ + SiH₃OF + 3 H₂O", "free_energy_at_25_C_kJ_per_mol": {"ωB97M-V": -69.6, "PBE0-D3(BJ)": -51.2, "r²SCAN-D4": -62.0, "LC-ωPBE-D3(BJ)": -59.5, "ωB97M-V in C-PCM": -59.0}, "energy_without_thermal_terms_by_ωB97M-V_kJ_per_mol": -127.0, "centre": "Si2", "centre's_charge": 1.45, "centre's_neighbours": [{"atoms": "Si2–Ge3", "group": "GeH(Ge)(Ge)(Ge), which leaves", "length_ang": 4.483, "bond_order": 0, "charge": 0.02}, {"atoms": "Si2–O1", "group": "OH", "length_ang": 1.626, "bond_order": 0.81, "charge": -0.91, "hydrogen_bonds_accepted": 1}, {"atoms": "Si2–F7", "group": "F", "length_ang": 1.628, "bond_order": 0.61, "charge": -0.6, "hydrogen_bonds_accepted": 0}, {"atoms": "Si2–H12", "group": "H", "length_ang": 1.475, "bond_order": 0.87, "charge": -0.21}, {"atoms": "Si2–H13", "group": "H", "length_ang": 1.472, "bond_order": 0.89, "charge": -0.19}]}], "barrier": {"at_25_C_kJ_per_mol": {"ωB97M-V": 54.6, "PBE0-D3(BJ)": 55.5, "r²SCAN-D4": 49.2, "LC-ωPBE-D3(BJ)": 72.2, "ωB97M-V in C-PCM": 69.8}, "range_over_the_methods_kJ_per_mol": 23.0, "that_range_as_percent_of_ωB97M-V's_barrier": 42, "by_ωB97M-V_it_runs": "from the separate reactants to saddle 1", "its_parts_by_ωB97M-V_kJ_per_mol": {"energy_in_a_vacuum": 5.5, "the_continuum": -17.0, "zero_point_energy": 6.8, "thermal_enthalpy": -3.8, "minus_T_times_entropy": 63.1}, "the_same_rise_by_the_structures'_B3LYP-D4_kJ_per_mol": 67.3}, "rates": [{"celsius": 25, "barrier_by_ωB97M-V_kJ_per_mol": 54.6, "log10_of_the_rate_per_second_with_1_mol_per_L_of_etchant": {"ωB97M-V": 3.2, "PBE0-D3(BJ)": 3.1, "r²SCAN-D4": 4.2, "LC-ωPBE-D3(BJ)": 0.1, "ωB97M-V in C-PCM": 0.6}, "log10_of_the_dilute_rate_constant_from_the_separate_reactants_by_ωB97M-V_L_per_mol_s": 3.2}, {"celsius": 80, "barrier_by_ωB97M-V_kJ_per_mol": 66.1, "log10_of_the_rate_per_second_with_1_mol_per_L_of_etchant": {"ωB97M-V": 3.1, "PBE0-D3(BJ)": 3.0, "r²SCAN-D4": 3.9, "LC-ωPBE-D3(BJ)": 0.6, "ωB97M-V in C-PCM": 0.8}}], "net_reaction": {"about": "That bond's reaction with the neutral reagent, between separate molecules in the continuum with no explicit water, each at 1 mol/L but for water, which is pure. Against eight measured equilibria, ωB97M-V's net reactions are 28 kJ/mol (109%) too favourable for the four in which HF replaces a borate's OH, and 6 (47%) off on average for the rest. Against the NBS tables (Wagman et al., J. Phys. Chem. Ref. Data 11, Suppl. 2, 1982), ωB97M-V in SMD hydrates a lone HF 14 kJ/mol (43%) too weakly, and a water 4 kJ/mol (16%) too strongly, which by itself makes the side with HF too high.", "smiles": "F + O[SiH2][Ge]([GeH3])([GeH3])[GeH3] >> O[SiH2]F + [GeH3][GeH]([GeH3])[GeH3]", "free_energy_at_25_C_kJ_per_mol": {"ωB97M-V": -122.7, "PBE0-D3(BJ)": -102.9, "r²SCAN-D4": -119.7, "LC-ωPBE-D3(BJ)": -109.8, "CCSD(T)": -118.2, "ωB97M-V in C-PCM": -125.3}, "energy_without_thermal_terms_by_ωB97M-V_kJ_per_mol": -112.5}, "other_saddles_or_held_points": {"about": "These are the structures' own B3LYP-D4 energies, with no thermal terms, above the reactants' complex. None is on the paths above.", "list": [{"between": ["intermediate 1", "an adduct"], "is_a_saddle": true, "energy_kJ_per_mol": 38.6, "changing_bonds_ang": ["O–H 1.56", "O–H 1.16", "O–H 1.03", "O–H 1.27"]}, {"between": ["the reactants' complex", "an adduct"], "is_a_saddle": true, "energy_kJ_per_mol": 54.1, "changing_bonds_ang": ["O–H 1.59", "Si–F 1.88", "F–H 1.50", "O–H 1.16", "O–H 1.27"]}]}, "starts_in_the_search": 9241, "series": ["SiH₂(OH) bound to a larger piece of Si or SiGe, in which what changes is the group that leaves", "SiH₂(OH)–Ge(GeH₃)₃ with each etchant"], "structures_ang": {"the separate cluster": ["O -2.605 1.214 1.399", "Si -1.359 1.763 0.431", "Ge 0.138 -0.005 -0.145", "Ge 2.057 0.851 -1.386", "Ge 0.917 -1.064 1.913", "Ge -1.020 -1.677 -1.494", "H -2.370 0.685 2.178", "H -2.038 2.332 -0.759", "H -0.616 2.856 1.118", "H 1.610 1.502 -2.712", "H 2.820 1.908 -0.560", "H 3.032 -0.299 -1.718", "H 1.787 -2.298 1.595", "H -0.278 -1.527 2.774", "H 1.761 -0.081 2.753", "H -0.072 -2.844 -1.841", "H -1.530 -1.062 -2.815", "H -2.233 -2.254 -0.732"], "the reactants' complex": ["O -0.051 0.400 -2.318", "Si -0.868 -0.968 -1.837", "Ge -0.727 -1.342 0.517", "Ge 1.570 -1.840 1.192", "Ge -2.124 -3.263 1.089", "Ge -1.532 0.590 1.771", "F 0.856 3.907 -0.009", "O 2.582 0.615 -1.567", "O -1.097 2.695 -1.476", "O 2.219 2.046 0.638", "H 1.656 0.503 -1.896", "H -0.234 -2.091 -2.572", "H -2.297 -0.874 -2.247", "H 1.607 -3.063 2.135", "H 2.454 -2.163 -0.034", "H 2.207 -0.650 1.938", "H -3.603 -3.011 0.722", "H -2.046 -3.547 2.604", "H -1.655 -4.531 0.342", "H -2.889 1.083 1.225", "H -0.528 1.758 1.701", "H -1.721 0.215 3.257", "H -0.428 1.279 -2.021", "H 2.879 -0.283 -1.348", "H 2.382 1.475 -0.172", "H -0.428 3.196 -0.960", "H -1.346 3.281 -2.208", "H 1.445 3.102 0.281", "H 1.718 1.482 1.251"], "saddle 1": ["O -0.093 -0.412 2.642", "Si 1.065 0.414 1.570", "Ge 0.611 -0.978 -0.354", "Ge 0.928 -3.327 0.264", "Ge -1.666 -0.888 -1.236", "Ge 2.063 -0.558 -2.271", "F 2.122 1.511 0.395", "O 0.360 2.678 -1.009", "O -2.356 0.857 1.868", "O -1.754 2.764 0.163", "H -0.066 -1.381 2.649", "H 0.408 1.702 1.893", "H 2.321 0.070 2.286", "H 0.406 -4.291 -0.827", "H 2.420 -3.662 0.498", "H 0.177 -3.666 1.575", "H -2.720 -1.351 -0.204", "H -2.059 0.530 -1.703", "H -1.794 -1.825 -2.462", "H 1.752 0.806 -2.933", "H 3.558 -0.545 -1.874", "H 1.891 -1.637 -3.368", "H 1.103 2.249 -0.469", "H 0.263 2.137 -1.812", "H -0.676 2.687 -0.412", "H -1.587 0.310 2.186", "H -2.960 0.225 1.448", "H -1.942 2.002 0.807", "H -1.772 3.580 0.690"], "intermediate 1": ["O -0.114 -0.342 2.581", "Si 1.124 0.451 1.534", "Ge 0.639 -0.966 -0.371", "Ge 0.913 -3.314 0.275", "Ge -1.636 -0.864 -1.259", "Ge 2.099 -0.592 -2.292", "F 2.223 1.453 0.424", "O 0.344 2.662 -1.037", "O -2.326 0.885 1.853", "O -1.843 2.723 0.250", "H -0.116 -1.311 2.591", "H 0.476 1.747 1.858", "H 2.314 0.034 2.321", "H 0.402 -4.284 -0.816", "H 2.395 -3.668 0.545", "H 0.128 -3.631 1.571", "H -2.696 -1.324 -0.230", "H -2.028 0.555 -1.725", "H -1.770 -1.799 -2.486", "H 1.826 0.780 -2.953", "H 3.594 -0.620 -1.896", "H 1.899 -1.666 -3.390", "H 1.106 2.271 -0.540", "H 0.267 2.120 -1.839", "H -0.934 2.650 -0.257", "H -1.523 0.349 2.152", "H -2.927 0.248 1.437", "H -2.011 1.907 0.930", "H -1.825 3.547 0.768"], "saddle 2": ["O -2.292 -1.490 0.269", "Si -1.496 -1.811 1.708", "Ge 0.453 0.340 0.763", "Ge 2.260 0.984 -0.814", "Ge -0.920 2.393 0.530", "Ge 1.643 1.102 2.807", "F -2.578 -2.865 2.389", "O -0.896 0.806 -2.972", "O -1.194 -1.577 -2.085", "O 1.109 -2.534 -1.451", "H -0.259 -1.956 -1.901", "H -1.507 -0.720 2.692", "H -0.306 -2.658 1.569", "H 3.492 0.035 -0.724", "H 1.843 0.898 -2.316", "H 2.850 2.418 -0.669", "H -2.008 2.502 1.638", "H -1.747 2.439 -0.796", "H -0.186 3.767 0.559", "H 2.859 0.197 3.169", "H 0.739 1.057 4.074", "H 2.225 2.548 2.797", "H -3.199 -1.837 0.207", "H 0.061 0.984 -2.905", "H -1.296 1.416 -2.326", "H -1.645 -1.515 -1.179", "H -1.080 -0.616 -2.441", "H 1.831 -2.198 -2.007", "H 1.246 -2.106 -0.586"], "intermediate 2": ["O 1.693 -1.919 -0.170", "Si 1.192 -3.332 0.499", "Ge 0.113 0.735 0.989", "Ge 0.005 1.832 3.209", "Ge -1.985 -0.567 1.255", "Ge -0.949 2.592 -0.271", "F -0.267 -3.711 -0.103", "O 2.293 1.297 -1.805", "O 1.318 -0.930 -2.591", "O -1.209 -0.560 -2.574", "H 1.365 -1.057 0.234", "H 2.113 -4.392 0.062", "H 1.024 -3.205 1.957", "H -1.363 2.461 3.608", "H 0.348 0.858 4.373", "H 1.031 2.994 3.353", "H -2.441 -1.246 -0.076", "H -3.251 0.199 1.744", "H -1.833 -1.761 2.243", "H -2.268 3.180 0.312", "H -0.009 3.819 -0.451", "H -1.322 2.192 -1.733", "H 1.506 -1.456 -1.756", "H 1.920 1.258 -0.899", "H -1.585 -0.958 -1.767", "H 1.888 2.084 -2.205", "H 1.720 -0.003 -2.385", "H -1.340 0.398 -2.445", "H 0.292 -0.799 -2.607"], "saddle 3": ["O -1.920 1.735 -1.487", "Si -2.627 0.619 -2.443", "Ge 1.081 -0.903 -0.089", "Ge 2.030 -2.866 -1.233", "Ge -1.002 -1.882 0.798", "Ge 2.410 -0.857 1.989", "F -1.536 -0.523 -2.826", "O 0.646 2.742 1.394", "O -1.975 1.802 1.112", "O 0.751 1.980 -1.172", "H -2.008 1.710 -0.476", "H -2.997 1.248 -3.722", "H -3.736 -0.067 -1.755", "H 1.229 -3.241 -2.509", "H 2.076 -4.159 -0.373", "H 3.488 -2.626 -1.709", "H -2.097 -2.082 -0.282", "H -1.664 -0.979 1.880", "H -0.834 -3.264 1.487", "H 2.335 -2.126 2.883", "H 3.923 -0.620 1.731", "H 1.968 0.318 2.910", "H 0.829 3.630 1.740", "H 1.204 2.137 1.914", "H -0.212 1.986 -1.430", "H -1.991 0.906 1.488", "H -1.073 2.143 1.310", "H 0.927 0.824 -0.863", "H 0.775 2.412 -0.270"], "the products' complex": ["O -2.177 -1.382 0.961", "Si -3.208 -1.003 -0.237", "Ge 0.785 0.937 -0.859", "Ge 0.819 3.221 -1.709", "Ge 0.109 -0.601 -2.624", "Ge 2.993 0.309 -0.035", "F -4.740 -1.181 0.285", "O -1.503 0.227 2.911", "O 1.018 -0.785 3.053", "O 0.412 -2.441 0.937", "H -0.513 -2.130 0.820", "H -3.099 0.408 -0.654", "H -3.028 -1.977 -1.326", "H 1.248 4.220 -0.612", "H 1.819 3.339 -2.879", "H -0.573 3.645 -2.224", "H -1.343 -0.334 -3.075", "H 1.030 -0.438 -3.851", "H 0.197 -2.067 -2.147", "H 3.143 -1.225 0.045", "H 4.091 0.846 -0.978", "H 3.247 0.888 1.375", "H -0.553 -0.044 3.018", "H 1.712 -0.154 2.807", "H -1.472 1.149 2.613", "H -1.968 -0.724 1.700", "H 0.918 -1.379 2.267", "H 0.864 -2.182 0.119", "H -0.229 0.858 0.301"]}, "run_times": ["search by a learned potential (OrbMol-v2) plus a model of solvation (29 atoms): 989 s on 32 vCPUs (AMD EPYC).", "convergence of saddles, with the descents to their ends, by B3LYP-D4 in C-PCM water, in PySCF, 6 runs (29 atoms): 527 to 2,429 s each on 16 vCPUs (AMD EPYC, Intel Xeon).", "relaxation of the lowest candidates by B3LYP-D4 in C-PCM water, in PySCF, 5 runs (29 atoms): 72 to 1,291 s each on 16 vCPUs (AMD EPYC, Intel Xeon).", "vibrations by B3LYP-D4 in C-PCM water, in PySCF, 7 runs (29 atoms): 749 to 1,112 s each on 32 vCPUs (AMD EPYC).", "def2-TZVPD single points in PySCF, in four functionals in SMD water, and in ωB97M-V also in C-PCM and a vacuum, 9 runs (29 atoms): 618 to 1,074 s each on 8 vCPUs (AMD EPYC, Intel Xeon).", "search by a learned potential (OrbMol-v2) plus a model of solvation, 3 runs (11 to 18 atoms): 23 to 238 s each on 16 vCPUs (AMD EPYC).", "relaxation of the lowest candidates by B3LYP-D4 in C-PCM water, in PySCF, 2 runs (14 to 18 atoms): 34 to 351 s each on 8 vCPUs (Intel Xeon).", "vibrations by B3LYP-D4 in C-PCM water, in PySCF, 2 runs (14 to 18 atoms): 192 to 645 s each on 16 vCPUs (AMD EPYC).", "relaxation of the lowest candidates by B3LYP-D4 in C-PCM water, in PySCF, 3 runs (2 to 11 atoms): 12 to 117 s each on 4 vCPUs (AMD EPYC, Intel Xeon).", "vibrations by B3LYP-D4 in C-PCM water, in PySCF, 3 runs (2 to 11 atoms): 7 to 113 s each on 4 vCPUs (AMD EPYC).", "search by a learned potential (OrbMol-v2) plus a model of solvation, 2 runs (2 to 6 atoms): 11 to 99 s each on 4 vCPUs (AMD EPYC).", "def2-TZVPD single points in PySCF, in four functionals in SMD water, and in ωB97M-V also in C-PCM and a vacuum, 5 runs (2 to 18 atoms): 11 to 554 s each on 4 vCPUs (AMD EPYC)."]}